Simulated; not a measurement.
{"formula": "Y1.25Zr3.75Ge3", "space_group": "P6_3/mcm", "property": "random alloy", "of": {"alloy": "(Y1-xZrx)5Ge3", "x": 0.75}, "method": {"name": "r²SCAN on a special quasirandom cell of 64 atoms, at 0 K and without the entropy of mixing", "program": "The DFT code, and icet 4.0 for the arrangement", "known_error": "We have no test on such alloys, and in our tests on eight alloys of two metals, the mixing energy missed the measured or fitted one by 17 meV per atom on average, and by 48 in Cu–Au."}, "notes": ["Y is spread evenly over 2 kinds of site, though real atoms may prefer one."], "caution": "Some of these results are doubtful; see the notes after them.", "values": {"mixing_energy_meV_per_atom": 53.3, "interaction_parameter_eV_per_shared_site": 0.455, "formation_energy_eV_per_atom": -0.834, "net_spin_moment_μB_per_atom": 0.0, "density_g_per_cm3": 6.64, "volume_Å3_per_atom": 20.98, "volume_above_vegards_law_percent": -0.6}, "structure": {"cell": {"a": 8.187, "c": 5.784}, "sites": [[{"Y": 0.25, "Zr": 0.75}, "4d", "1/3", "2/3", 0], [{"Y": 0.25, "Zr": 0.75}, "6g", 0.251, 0, 0.25], ["Ge", "6g", 0.6127, 0, 0.25]], "relaxed_in": "r²SCAN", "starting_structure": "one between the relaxed Y5Ge3 and Zr5Ge3, both begun in the structure of Y5Ge3, which is a calculated one from the Materials Project"}, "ground_state": {"method": "r²SCAN", "program": "dft", "energy_above_hull_meV_per_atom": 53}, "notes_on_the_results": {"notes": ["The mixing energy takes the end members on the cell's own k-points, and would be 52.9 meV per atom with them on their usual meshes. In our tests on small cells of metals, the k-points left errors of up to 4 meV per atom in the mixing energy.", "Neither end member was found to have moments, and the cell was started with parallel spins on Zr. Another cell, which was started without spin, gave a mixing energy of 53.6 meV per atom, at x = 0.75. No other start was tried, so a lower state may exist.", "The structure is the supercell's average, in Y5Ge3's symmetry, and the atoms lie up to 0.16 Å from its sites. A learned potential took the relaxation's first steps, and DFT finished it.", "The formation energy is relative to ω-Zr (lower in r²SCAN than its usual form), hcp Y (ferromagnetic in r²SCAN, unlike the real metal; the moments lower that metal by about 40 meV per Y atom) and diamond Ge."]}, "run_times": {"this_property": ["r²SCAN single point, 11 runs: from 9 s (16 atoms, 150 k-points, light settings) to 6.8 min (32 atoms, 75 k-points, spin-polarised, light settings) on 4 vCPUs, summing to 13 min.", "r²SCAN relaxation (16 atoms, 150 k-points, 4 steps): 14 s on 4 vCPUs (AMD EPYC 9R45).", "r²SCAN single point with band energies (16 atoms, 150 k-points, bands at 68 k-points): 26 s on 4 vCPUs (Intel Xeon 6975P-C).", "The learned potential PET-MAD, first guess at the structure, which DFT may not use (16 atoms): 13 s on 4 vCPUs (AMD EPYC).", "r²SCAN single point, 7 runs (16 atoms): from 17 s (175 k-points, spin-polarised, light settings) to 72 s (300 k-points) on 4 vCPUs (AMD EPYC), summing to 4.1 min.", "r²SCAN single point, 2 runs (64 atoms, 75 k-points): 2.8 min and 8.2 min (spin-polarised) on 16 vCPUs (AMD EPYC).", "r²SCAN relaxation, 4 runs: from 10 s (16 atoms, 175 k-points, 5 steps) to 11 min (64 atoms, 36 k-points, spin-polarised, 4 steps) on 16 vCPUs (AMD EPYC), summing to 15 min.", "r²SCAN single point with band energies (16 atoms, 175 k-points, bands at 78 k-points): 11 s on 16 vCPUs (AMD EPYC).", "The learned potential PET-OMat, relaxations of the shaken end members, with the choice of their supercell (64 atoms): 24 s on 4 vCPUs (AMD EPYC).", "icet and the learned potential PET-OMat, search for a special quasirandom structure, and its relaxation to start DFT from (64 atoms): 35 s on 4 vCPUs (AMD EPYC).", "Together these used 8.1 vCPU-hours.", "Its runs, timed or not, include those on its pure end members."]}}